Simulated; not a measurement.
{"formula": "CrUSe4", "space_group": "P2/m", "property": "band gap", "method": {"name": "HSE06, without phonons or spin–orbit coupling", "program": "dft", "known_error": "We have no test on such magnets, and in our tests on four magnetic dioxides of actinides HSE06 missed the measured gap by 0.3 eV on average."}, "notes": ["Whether the gap is direct is judged in the zone of the magnetic cell, which is twice as large as the crystal's primitive cell and folds its bands.", "HSE06 can open a false gap in a magnetic chalcogenide, pnictide or intermetallic compound of V, Cr, Fe, Co or Ni that is really a metal, or make a real gap far too wide: in one of our tests three times the measured one.", "Spin–orbit coupling, which is left out, splits a partly filled f shell, and may change this gap markedly.", "The remaining notes are on the crystal's structure and ground state.", "A partly filled 5f shell has several states in r²SCAN, and a calculation can end in one that is up to 0.1 eV per atom above the lowest, with another gap and another ranking of the magnetic orders.", "The ground state's moments on uranium are the spins alone, without the orbital moments that spin–orbit coupling brings. The real moments on uranium, and their order, may be quite different, or they may vanish.", "r²SCAN puts the filled 5f levels of uranium too high and the empty ones too low, so the real gap may be much wider than r²SCAN's.", "r²SCAN+rVV10 can choose the wrong magnetic order, or give one to a crystal that really has none."], "caution": "The crystal's structure or ground state is in some doubt; see the notes after the results.", "structure": {"cell": {"a": 6.404, "b": 3.907, "c": 6.531, "beta": 107.46}, "sites": [["Cr", "1a", 0, 0, 0], ["U", "1e", 0.5, 0.5, 0], ["Se", "2m", 0.2379, 0, 0.7494], ["Se", "2n", 0.2138, 0.5, 0.2328]], "relaxed_in": "r²SCAN+rVV10", "starting_structure": "a calculated one from the Alexandria database"}, "values": {"band_gap_eV": 1.32, "gap_type": "indirect", "least_direct_gap_eV": 1.47, "band_gap_with_spin_orbit_eV": null}, "ground_state": {"method": "r²SCAN+rVV10", "program": "dft", "energy_above_hull_meV_per_atom": 56, "band_gap_eV": 0.74, "band_gap_with_spin_orbit_eV": 0.54, "magnetic_order": "antiferromagnetic"}, "notes_on_the_results": {"notes": ["HSE06 with spin–orbit coupling isn't set up here for magnets. The change that the coupling makes in r²SCAN+rVV10 would leave a gap of 1.12 eV, but what it does to this partly filled shell there needn't hold in HSE06.", "The remaining notes are on the crystal's structure and ground state.", "Another structure of this formula, one from Alexandria in space group P2/m too but with its atoms arranged differently, lies 5 meV per atom below the crystal."]}, "run_times": {"this_property": ["HSE06 single point with band energies, 2 runs (12 atoms, 30 k-points, bands at 8 k-points, spin-polarised): 10 to 11 min each on 16 vCPUs (Intel Xeon).", "PBEsol+U single point, 6 runs (12 atoms, 8 k-points, spin-polarised): 17 to 27 s each on 4 vCPUs (Intel Xeon), summing to 2.2 min.", "PBEsol+U search for the lowest filling of the orbitals (12 atoms, 8 k-points, spin-polarised, light settings): 2.4 min on 4 vCPUs (Intel Xeon).", "Together these used 6.0 vCPU-hours."]}}